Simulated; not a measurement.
{"formula": "KNaPa2O6", "space_group": "R3", "property": "effective masses", "method": {"name": "r²SCAN without spin–orbit coupling or phonons, as the bare bands' conductivity masses, averaged over each edge's carriers at 300 K", "program": "The DFT code and BoltzTraP2 26.3.1"}, "notes": ["A carrier's mass is the harmonic mean over directions.", "The distance to the next band is the least at one k-point, among the states within 0.1 eV of the edge.", "A density-of-states mass gives the effective density of states at 300 K, and can lie under the conductivity mass where a band isn't parabolic.", "In reality an actinide's 5f bands are much changed by spin–orbit coupling and by correlation, which are left out, so the figures for any edge that is made of them are only a rough guide.", "Coordinates of k are in the reciprocal axes of the conventional cell.", "The remaining notes are on the crystal's structure and ground state.", "Few compounds of Pa have been made, so a missing competing phase is likelier than usual.", "Where empty 5f levels set the gap, that in r²SCAN can be far narrower than a hybrid functional's, and we haven't tested it against measurement.", "With spin–orbit coupling a gap in r²SCAN is usually too narrow, so it needn't be nearer the real one than the gap without."], "caution": "Some of these results are doubtful; see the notes after them.", "values": {"electron_mass_mₑ": 11, "electron_masses_by_direction_mₑ": {"in the ab plane": 12, "along c": 9.5}, "electron_density_of_states_mass_mₑ": 8.6, "effective_density_of_conduction_states_at_300_K_per_cm3": 6.3e+20, "conduction_bottom_at": "near k = (0, 0, 0.14)", "distance_to_the_next_conduction_band_eV": 0.08, "hole_mass_mₑ": 1.8, "hole_masses_by_direction_mₑ": {"in the ab plane": 1.9, "along c": 1.6}, "hole_density_of_states_mass_mₑ": 2.4, "effective_density_of_valence_states_at_300_K_per_cm3": 9.6e+19, "valence_top_at": "near k = (0, 0, 0.14)", "distance_to_the_next_valence_band_eV": 0.0}, "structure": {"cell": {"a": 6.019, "c": 14.996}, "sites": [["K", "3a", 0, 0, 0], ["Na", "3a", 0, 0, 0.4777], ["Pa", "3a", 0, 0, 0.25], ["Pa", "3a", 0, 0, 0.7522], ["O", "9b", 0.0011, 0.4181, 0.5021], ["O", "9b", 0.0081, 0.5586, 0.0054]], "relaxed_in": "r²SCAN", "starting_structure": "a calculated one from the Alexandria database"}, "ground_state": {"method": "r²SCAN", "program": "dft", "energy_above_hull_meV_per_atom": 25, "magnetic_order": "none"}, "notes_on_the_results": {"on_the_method": {"known_error": "We have no test on bands as narrow as its electrons', whose masses depend strongly on the functional, and whose real carriers often hop as small polarons."}}, "run_times": {"this_property": ["r²SCAN single point with band energies, 2 runs (10 atoms, 4×4×4 k-mesh): 10 s (bands at 15 k-points) and 16 s (bands at 60 k-points) on 4 vCPUs (Intel Xeon).", "r²SCAN single point with band energies, 4 runs (10 atoms, 4×4×4 k-mesh): from 12 s to 21 s (both of those: bands at 320 k-points) on 16 vCPUs (Intel Xeon), summing to 69 s.", "BoltzTraP2, band interpolation and Boltzmann transport (10 atoms, 8 bands, 596 irreducible k-points): 33 s on 4 vCPUs (Intel Xeon).", "Together these used 22 vCPU-minutes."]}}